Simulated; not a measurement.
{"material": "amorphous Ta₀.₇Ca₀.₃O₂.₀₅ on 4H-SiC", "family": "amorphous insulators on GaN and silicon carbide", "design": {"channel": "4H-SiC", "host": "Ta", "guest": "Ca", "share": 0.3, "nitrogen": 0}, "what": "one cell of amorphous Ta₀.₇Ca₀.₃O₂.₀₅", "formula": "Ca10Ta24O70", "method": "Quenched from the melt with the learned potential PET-MAD, which also gave the vibrations, and relaxed with its cell in r²SCAN (our DFT code). The gap with vibrations is from one snapshot, so its difference from the gap at rest is noisy. A gap is at Γ. It passes over one filled level for every 20 anions, and up to as many empty ones that are spread over fewer than ten atoms. The optical permittivity is from r²SCAN in VASP.", "check_against_measurements": {"summary": "Barriers for holes were compared with 18 photoemission values from three groups, mostly of simple oxides on GaN. A change of insulator within one group's values was 0.63 eV off, against 1.03 eV for predicting no change, but among the metal oxides alone it was hardly better than predicting no change. Barriers for electrons failed the same check (1.6 eV off, no better than no change), and oxynitrides, the interface's own dipole and the other properties are unchecked.", "properties": {"barrier for holes": {"bar": "missed, with an error in a change of 0.63 eV, where 0.5 was allowed and predicting no change gives 1.03", "least_change_taken_as_resolved": "0.65 eV"}}, "failed": {"barrier for electrons": "an error in a change of 1.63 eV, against a bar of 0.50 and 1.60 for predicting no change"}}, "known_limit": "Against 12 measured cases on GaN and SiC, ten of this method's conduction edges were within about 0.8 eV, as often high as low. MgO's was about 3 eV too low, and that of an oxide of Al and Ti 1.5 eV too high. So a change in the barrier for electrons between insulators was no better than predicting none.", "caveats": ["By our own rule, a cell is partly crystallised if its cations' strongest Bragg peak is over half a perfect crystal's. Glassy ones have 0.15 to 0.4 of it, and some lie between.", "The hybrid's gaps of these glasses can miss those of real films by about 2 eV either way. Silica's is 9.9 eV against a measured 8.9 (Afanas'ev and Stesmans, 2000), and MgO's barriers on GaN are 2.3 eV for holes and 0.1 for electrons, against a measured 1.2 and 2.8 (Supardan and colleagues, 2019)."], "quench_ps": 14.4, "partly_crystallised": false, "density_g_cm3": 6.215, "optical_permittivity_zz": 3.609, "gap_ev": {"r2scan": 4.235, "hse06": 5.312, "dielectric_dependent_pbe0": 6.334, "dielectric_dependent_pbe0_with_vibrations": 5.944}, "cations": {"Ca": {"anions_around": 6.0, "median_bond_angstrom": 2.382}, "Ta": {"anions_around": 5.792, "median_bond_angstrom": 1.977}}, "largest_force_left_ev_angstrom": 0.037, "structure_from_learned_potential": {"lattice_angstrom": [[11.651, 0.0, 0.0], [0.0, 11.651, 0.0], [0.0, 0.0, 11.651]], "sites_fractional": [["O", 0.4558, 0.5232, 0.5368], ["O", 0.5979, 0.2505, 0.0697], ["Ta", 0.8955, 0.9446, 0.5877], ["O", 0.2289, 0.7989, 0.1413], ["Ca", 0.728, 0.9746, 0.3467], ["O", 0.6467, 0.8968, 0.643], ["O", 0.0118, 0.5136, 0.0805], ["O", 0.8728, 0.8691, 0.9675], ["Ta", 0.1814, 0.5449, 0.4088], ["O", 0.5806, 0.4244, 0.209], ["O", 0.9796, 0.0993, 0.5984], ["O", 0.6372, 0.8108, 0.9788], ["Ta", 0.752, 0.7281, 0.6097], ["O", 0.2697, 0.1501, 0.0151], ["O", 0.0722, 0.1492, 0.8772], ["Ta", 0.7158, 0.3088, 0.1703], ["Ta", 0.2734, 0.6584, 0.1864], ["O", 0.9137, 0.7357, 0.1538], ["Ta", 0.1899, 0.8139, 0.58], ["O", 0.2468, 0.5517, 0.0685], ["Ta", 0.1342, 0.516, 0.9486], ["O", 0.6883, 0.2217, 0.6111], ["Ca", 0.0445, 0.861, 0.0827], ["Ca", 0.692, 0.2423, 0.8781], ["O", 0.6825, 0.68, 0.7605], ["Ta", 0.8175, 0.0785, 0.092], ["O", 0.974, 0.0495, 0.1066], ["O", 0.774, 0.451, 0.1085], ["O", 0.4617, 0.8409, 0.3979], ["O", 0.8805, 0.5395, 0.3004], ["O", 0.0986, 0.6914, 0.9372], ["O", 0.0047, 0.4755, 0.8308], ["O", 0.7049, 0.6682, 0.1716], ["Ca", 0.1648, 0.1073, 0.5882], ["O", 0.3923, 0.2646, 0.1826], ["O", 0.7388, 0.1448, 0.2261], ["Ta", 0.64, 0.0518, 0.6081], ["Ca", 0.7299, 0.918, 0.8306], ["O", 0.4375, 0.6759, 0.1442], ["O", 0.713, 0.4364, 0.8406], ["O", 0.3752, 0.0903, 0.3459], ["Ca", 0.5999, 0.4366, 0.4134], ["Ca", 0.039, 0.5371, 0.6452], ["O", 0.7587, 0.9294, 0.165], ["Ta", 0.5712, 0.5798, 0.1644], ["O", 0.7429, 0.0672, 0.9543], ["O", 0.545, 0.6073, 0.3302], ["Ta", 0.9122, 0.3945, 0.371], ["O", 0.5831, 0.0326, 0.4493], ["O", 0.2427, 0.4891, 0.5686], ["O", 0.849, 0.6096, 0.5919], ["O", 0.8158, 0.6347, 0.9805], ["Ta", 0.3064, 0.2483, 0.3227], ["Ta", 0.4311, 0.1451, 0.7624], ["O", 0.5899, 0.0956, 0.7673], ["O", 0.3436, 0.7496, 0.8672], ["O", 0.138, 0.6868, 0.4897], ["O", 0.3509, 0.74, 0.5724], ["O", 0.2675, 0.412, 0.3528], ["Ta", 0.4635, 0.6789, 0.4581], ["O", 0.2689, 0.9465, 0.5096], ["O", 0.0465, 0.8925, 0.546], ["O", 0.6133, 0.6924, 0.527], ["Ta", 0.6941, 0.5799, 0.8891], ["Ta", 0.2151, 0.0705, 0.8886], ["O", 0.4581, 0.3151, 0.4272], ["O", 0.1191, 0.3487, 0.9627], ["O", 0.3822, 0.019, 0.8627], ["O", 0.5718, 0.5662, 0.9943], ["O", 0.7939, 0.0621, 0.502], ["Ta", 0.8492, 0.202, 0.621], ["O", 0.1694, 0.9227, 0.9458], ["Ca", 0.0678, 0.2257, 0.1113], ["Ca", 0.4458, 0.8555, 0.0083], ["O", 0.834, 0.2464, 0.0627], ["Ta", 0.4216, 0.9876, 0.4538], ["O", 0.0418, 0.4719, 0.4502], ["Ta", 0.0275, 0.3094, 0.8222], ["O", 0.4766, 0.0334, 0.089], ["O", 0.1891, 0.9096, 0.7265], ["O", 0.8739, 0.2622, 0.7741], ["Ta", 0.8833, 0.5737, 0.1413], ["O", 0.2392, 0.5137, 0.8341], ["O", 0.177, 0.1932, 0.2649], ["Ta", 0.773, 0.7999, 0.066], ["O", 0.0952, 0.3129, 0.6861], ["O", 0.8131, 0.8405, 0.4869], ["O", 0.889, 0.3211, 0.5204], ["O", 0.1355, 0.6011, 0.2639], ["O", 0.4522, 0.06, 0.6081], ["O", 0.3266, 0.6425, 0.3539], ["O", 0.4639, 0.2344, 0.8964], ["Ca", 0.3484, 0.5984, 0.7091], ["O", 0.4196, 0.2982, 0.6755], ["O", 0.9778, 0.3102, 0.264], ["Ta", 0.4433, 0.1797, 0.0553], ["O", 0.7525, 0.3486, 0.3319], ["O", 0.2625, 0.2423, 0.4951], ["O", 0.2612, 0.1479, 0.7478], ["Ta", 0.1939, 0.7861, 0.8461], ["O", 0.1616, 0.6987, 0.7067], ["O", 0.8629, 0.8307, 0.7004], ["Ta", 0.3598, 0.3672, 0.544], ["O", 0.7996, 0.0473, 0.7029]]}, "structure_after_r2scan": {"lattice_angstrom": [[11.761, 0.301, -0.227], [0.301, 11.039, -0.125], [-0.227, -0.125, 12.08]], "sites_fractional": [["O", 0.4675, 0.5067, 0.5402], ["O", 0.5925, 0.2543, 0.0647], ["Ta", 0.8955, 0.9405, 0.5828], ["O", 0.1937, 0.7813, 0.1771], ["Ca", 0.7109, 0.9953, 0.3356], ["O", 0.6585, 0.8986, 0.6325], ["O", 0.9978, 0.4912, 0.0792], ["O", 0.8765, 0.8794, 0.9705], ["Ta", 0.1836, 0.5327, 0.4211], ["O", 0.5488, 0.4362, 0.1959], ["O", 0.9724, 0.1099, 0.579], ["O", 0.6518, 0.8207, 0.9551], ["Ta", 0.7532, 0.724, 0.6106], ["O", 0.2851, 0.135, 0.986], ["O", 0.0811, 0.1274, 0.8493], ["Ta", 0.6877, 0.3325, 0.1827], ["Ta", 0.2683, 0.6405, 0.2007], ["O", 0.9161, 0.7422, 0.1477], ["Ta", 0.2002, 0.81, 0.5881], ["O", 0.2367, 0.5373, 0.0752], ["Ta", 0.1254, 0.5141, 0.9556], ["O", 0.6819, 0.2405, 0.6104], ["Ca", 0.0505, 0.8707, 0.0681], ["Ca", 0.6679, 0.2614, 0.8782], ["O", 0.6944, 0.6976, 0.7608], ["Ta", 0.8146, 0.1075, 0.0922], ["O", 0.9696, 0.0784, 0.1014], ["O", 0.734, 0.4968, 0.138], ["O", 0.4525, 0.8385, 0.4287], ["O", 0.8972, 0.5493, 0.2956], ["O", 0.0897, 0.6931, 0.9459], ["O", 0.0045, 0.4753, 0.8324], ["O", 0.6883, 0.7215, 0.1742], ["Ca", 0.1591, 0.1334, 0.5791], ["O", 0.389, 0.2508, 0.1725], ["O", 0.7272, 0.1679, 0.2313], ["Ta", 0.6368, 0.0594, 0.5998], ["Ca", 0.7463, 0.9319, 0.8245], ["O", 0.4214, 0.6811, 0.1555], ["O", 0.6751, 0.4606, 0.8487], ["O", 0.3705, 0.0524, 0.3126], ["Ca", 0.6484, 0.4143, 0.498], ["Ca", 0.0314, 0.529, 0.6487], ["O", 0.7624, 0.9562, 0.1585], ["Ta", 0.5727, 0.6032, 0.1736], ["O", 0.7556, 0.094, 0.9506], ["O", 0.5531, 0.6248, 0.3327], ["Ta", 0.9038, 0.4051, 0.3818], ["O", 0.5686, 0.0405, 0.447], ["O", 0.2553, 0.4689, 0.5629], ["O", 0.847, 0.59, 0.5916], ["O", 0.8076, 0.6357, 0.9887], ["Ta", 0.3078, 0.2197, 0.3003], ["Ta", 0.4334, 0.1374, 0.7579], ["O", 0.5992, 0.1021, 0.7589], ["O", 0.3574, 0.722, 0.8553], ["O", 0.1456, 0.6882, 0.4821], ["O", 0.3509, 0.7223, 0.5805], ["O", 0.2874, 0.3818, 0.3712], ["Ta", 0.4663, 0.6666, 0.461], ["O", 0.2663, 0.9504, 0.5233], ["O", 0.0501, 0.8909, 0.5594], ["O", 0.6168, 0.6714, 0.5376], ["Ta", 0.6765, 0.6153, 0.8969], ["Ta", 0.2277, 0.0428, 0.8667], ["O", 0.5056, 0.3, 0.4352], ["O", 0.1205, 0.3354, 0.9563], ["O", 0.3996, 0.9991, 0.8447], ["O", 0.5597, 0.6177, 0.0019], ["O", 0.7811, 0.0655, 0.5001], ["Ta", 0.8448, 0.2117, 0.6223], ["O", 0.2001, 0.896, 0.9471], ["Ca", 0.0394, 0.2709, 0.124], ["Ca", 0.4579, 0.8358, 0.9865], ["O", 0.8204, 0.2856, 0.0868], ["Ta", 0.4076, 0.0012, 0.4569], ["O", 0.045, 0.4633, 0.4593], ["Ta", 0.0315, 0.2989, 0.8164], ["O", 0.4929, 0.0219, 0.0707], ["O", 0.203, 0.8932, 0.742], ["O", 0.8749, 0.2722, 0.7716], ["Ta", 0.8799, 0.5788, 0.1432], ["O", 0.228, 0.5399, 0.8472], ["O", 0.1717, 0.1941, 0.2435], ["Ta", 0.7742, 0.8175, 0.0629], ["O", 0.0903, 0.3133, 0.682], ["O", 0.8167, 0.8281, 0.4894], ["O", 0.8606, 0.3448, 0.5264], ["O", 0.1467, 0.5539, 0.2701], ["O", 0.4605, 0.0553, 0.6101], ["O", 0.3304, 0.6232, 0.3628], ["O", 0.4632, 0.2353, 0.8892], ["Ca", 0.3546, 0.5611, 0.7063], ["O", 0.4188, 0.2944, 0.667], ["O", 0.9635, 0.2901, 0.2961], ["Ta", 0.4457, 0.1742, 0.0417], ["O", 0.7416, 0.3855, 0.3356], ["O", 0.3103, 0.1862, 0.4739], ["O", 0.2669, 0.136, 0.7355], ["Ta", 0.2033, 0.7474, 0.845], ["O", 0.1575, 0.685, 0.6983], ["O", 0.8725, 0.8284, 0.6958], ["Ta", 0.3857, 0.3467, 0.52], ["O", 0.8075, 0.0551, 0.6944]]}, "run_times": ["r²SCAN and HSE06 on the channel's crystal in our DFT code (8 atoms): 8 s on 16 vCPUs (Intel Xeon).", "melt, quench and vibrations of the glass with PET-MAD, 6 runs (104 atoms): 1,608 to 1,800 s each on 4 vCPUs (AMD EPYC).", "r²SCAN relaxation of the glass in our DFT code, 6 runs (104 atoms): 127 to 1,175 s each on 16 vCPUs (AMD EPYC, Intel Xeon).", "levels of the glass in our DFT code, once with HSE06 and twice with dielectric-dependent PBE0, 6 runs (104 atoms): 307 to 960 s each on 16 vCPUs (AMD EPYC, Intel Xeon).", "melt and quench of the insulator on the channel with PET-MAD, 10 runs (275 atoms): 1,009 to 2,356 s each on 16 vCPUs (AMD EPYC).", "r²SCAN relaxation of the stack in our DFT code, 10 runs (371 atoms): 223 to 1,055 s each on 16 vCPUs (AMD EPYC, Intel Xeon)."]}